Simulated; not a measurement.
{"formula": "Y3Fe13B2", "space_group": "P6/mmm", "property": "relaxed structure and formation energy", "method": {"name": "r²SCAN", "program": "dft", "known_error": "On magnetic metals in our tests, it missed measured formation enthalpies by 0.08 eV per atom and volumes by 2% on average. Its competing phases and elements may have used any of our builds. Put on one zero, their energies agreed within 0.13 meV per atom in nine of ten, but about one magnetic run in fifty ended in another state."}, "notes": ["A learned potential took the relaxation's first steps, and DFT finished it. No distortion of lower symmetry was looked for, except any that an order of spins or orbitals brings, so the crystal may be unstable against one.", "The hull is built from a list of measured and predicted phases of these elements, in the same method. Most of those were relaxed by a learned potential and then loosely by DFT, which in a few left the potential's cell as it was.", "In our tests the cohesive energies of 22 transition metals missed by 0.4 eV per atom on average, and a compound carries its elements' errors in proportion.", "The states at the Fermi level are averaged over about 0.1 eV.", "A label such as Y1 counts that element's sites, in the structure's order.", "The formation energy is relative to hcp Y (ferromagnetic in r²SCAN, unlike the real metal; the moments lower that metal by about 40 meV per Y atom), ferromagnetic bcc Fe and α-rhombohedral B.", "Our list of phases has no other structure of this formula, so none was compared.", "r²SCAN puts the magnetic metals Cr, Fe and Co too low in energy beside many of their compounds, so one that has been made can seem unstable, most of all where that element is among its competing phases. In our tests, the formation energies of CoSb, Co₂P, Zr₂Co, HfCo₂, FeGe, FeSi and Cr₃Si lay about 0.1 to 0.2 eV per atom above measured ones, but those of Pt's alloys with Cr or Fe (CrPt₃, FePt, FePt₃ and Fe₃Pt) lay about as far below.", "r²SCAN can give a metal moments that are too large, or that the real one lacks, and can choose the wrong order."], "values": {"formation_energy_eV_per_atom": -0.106, "energy_above_hull_meV_per_atom": 28, "cohesive_energy_eV_per_atom": 4.85, "band_gap_eV": 0.0, "states_at_fermi_level_per_eV_per_atom": 0.41, "unenhanced_sommerfeld_coefficient_mJ_per_K2_per_mol_of_atoms": 0.98, "density_g_per_cm3": 6.83, "volume_Å3_per_atom": 13.69, "magnetic_order": "ferromagnetic", "kind_of_order_is_decided_in_this_method": true, "net_moment_μB_per_formula_unit": 28.53, "dimensions_of_bonding": 3, "is_polar": false, "nearest_neighbours_Å": {"Fe–B": 2.1, "Fe–Fe": 2.48, "Y–B": 2.93, "Y–Fe": 2.93}, "neighbours": {"Y1": "6 B at 2.93 Å, 12 Fe at 2.95 Å and 2 Y at 3.56 Å", "Y2": "18 Fe (6 at 2.93, 6 at 3.21 and 6 at 3.26 Å) and 1 Y at 3.56 Å", "Fe1": "8 Fe (4 at 2.49 and 4 at 2.54 Å) and 4 Y at 3.21 Å [icosahedron]", "Fe2": "9 Fe (3 at 2.48, 3 at 2.49 and 3 at 2.93 Å) and 3 Y at 2.93 Å", "Fe3": "2 B at 2.10 Å (88° apart), 6 Fe (2 at 2.48 and 4 at 2.54 Å) and 4 Y (2 at 2.95 and 2 at 3.26 Å) [1 more Fe at 3.02 Å]", "B": "6 Fe at 2.10 Å and 3 Y at 2.93 Å [BFe₆Y₃ tricapped trigonal prism]"}, "lowest_mixture_of_other_formulas": [{"formula": "Y2Fe14B", "space_group": "P4_2/mnm", "share_of_atoms": 0.877, "formation_energy_eV_per_atom": -0.089, "structure_is_from": "the Materials Project"}, {"formula": "YB2", "space_group": "P6/mmm", "share_of_atoms": 0.089, "formation_energy_eV_per_atom": -0.629, "structure_is_from": "the Materials Project"}, {"formula": "Y", "share_of_atoms": 0.034}], "energy_above_that_mixture_meV_per_atom": 28}, "structure": {"cell": {"a": 5.075, "c": 11.049}, "sites": [["Y", "1a", 0, 0, 0], ["Y", "2e", 0, 0, 0.3219], ["Fe", "3g", 0.5, 0, 0.5], ["Fe", "4h", "1/3", "2/3", 0.3174], ["Fe", "6i", 0.5, 0, 0.1364], ["B", "2c", "1/3", "2/3", 0]], "relaxed_in": "r²SCAN", "before_relaxation": {"source": "a guess, made by putting other elements into a known structure and scaling its cell", "space_group": "P6/mmm", "cell": {"a": 5.085, "c": 11.055}, "sites": [["Y", "1a", 0, 0, 0], ["Y", "2e", 0, 0, 0.3235], ["Fe", "3g", 0.5, 0, 0.5], ["Fe", "4h", "1/3", "2/3", 0.318], ["Fe", "6i", 0.5, 0, 0.1356], ["B", "2c", "1/3", "2/3", 0]]}}, "notes_on_the_results": {"notes": ["The relaxed crystal is itself among the listed phases, one built by analogy."]}, "run_times": {"relaxation_and_ground_state": ["The learned potential PET-OMat, first guess at the structure, which DFT may not use (18 atoms): 8 s on 4 vCPUs (AMD EPYC).", "r²SCAN single point (18 atoms, 75 k-points, spin-polarised): 51 s on 4 vCPUs (Intel Xeon).", "r²SCAN single point, 3 runs (18 atoms, 256 k-points, spin-polarised, light settings): 29 to 36 s each on 16 vCPUs (Intel Xeon), summing to 95 s.", "r²SCAN relaxation, 4 runs (spin-polarised): from 27 s (18 atoms, 256 k-points, 6 steps) to 3.0 min (36 atoms, 90 k-points, 7 steps) on 16 vCPUs, summing to 5.4 min.", "r²SCAN single point (18 atoms, 256 k-points, light settings): 16 s on 4 vCPUs (Intel Xeon).", "r²SCAN single point, 20 runs (spin-polarised): from 12 s to 4.1 min (both of those: 18 atoms, 256 k-points, light settings) on 16 vCPUs (Intel Xeon), summing to 15 min.", "r²SCAN single point with band energies (18 atoms, 600 k-points, bands at 104 k-points, spin-polarised): 67 s on 16 vCPUs (Intel Xeon).", "Together these used 6.3 vCPU-hours."]}}